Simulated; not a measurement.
{"formula": "FePS3", "space_group": "P-1", "property": "relaxed structure and ground state", "method": {"name": "revPBE", "program": "dft", "in_general": "The crystal is relaxed with density functional theory in a plane-wave PAW code, using revPBE, a GGA functional, with spin. DFT starts from a learned potential's guess (PET-MAD or PET-OMat) where that lies near the starting structure, and from the starting structure too where the guess goes far. A few collinear magnetic orders are tried wherever a moment survives, and the relaxation keeps the starting symmetry unless such an order lowers it. All this is at 0 K, for perfectly ordered crystals, without zero-point energy, spin–orbit coupling, a Hubbard U or long-range dispersion forces."}, "caution": "Some of these results are doubtful; see the notes after them.", "values": {"volume_Å3_per_atom": 27.97, "density_g_per_cm3": 2.17, "formation_energy_eV_per_atom": -0.233, "band_gap_eV": 0.72, "least_direct_gap_eV": 0.72, "magnetic_order": "antiferromagnetic", "net_spin_moment_μB_per_formula_unit": 0.0, "largest_atomic_spin_moment_μB": 3.31}, "structure": {"cell": {"a": 5.966, "b": 5.987, "c": 9.202, "alpha": 77.3, "beta": 85.59, "gamma": 60.79}, "sites": [["Fe", "2i", 0.1338, 0.1302, 0.4996], ["P", "2i", 0.491, 0.4707, 0.6228], ["S", "2i", 0.1579, 0.4544, 0.67], ["S", "2i", 0.1756, 0.8818, 0.3108], ["S", "2i", 0.4928, 0.7871, 0.672]], "relaxed_in": "revPBE", "starting_structure": "a measured one from the Crystallography Open Database", "before_relaxation": {"space_group": "C2/m", "cell": {"a": 5.934, "b": 10.28, "c": 6.772, "beta": 107.2}, "sites": [["Fe", "4g", 0, 0.1672, 0], ["P", "4i", 0.4429, 0, 0.8292], ["S", "4i", 0.2508, 0, 0.2474], ["S", "8j", 0.2481, 0.3341, 0.2479]]}}, "measured": ["The calculation began from the structure of COD 1527654 (Klingen et al., Zeitschrift für anorganische und allgemeine Chemie 401, 97, 1973)."], "notes_on_the_results": {"notes": ["Relaxed FePS₃: space group P-1, 10 atoms in the primitive cell, 27.97 Å³ per atom, 2.17 g/cm³", "The crystal began in space group C2/m with 10 atoms in the primitive cell, and lost some of that symmetry.", "Neighbours: Fe has 6 S (4 at 2.45 to 2.48 and 2 at 2.81 Å) and 1 Fe at 2.72 Å [FeS₆ octahedron, uneven bonds, angles 81 to 113°]. P has 3 S (2 at 2.05 and 1 at 2.08 Å) and 1 P at 2.21 Å. S1 has 1 P at 2.05 Å and 2 Fe at 2.48 and 2.81 Å. S2 has 1 P at 2.08 Å and 2 Fe at 2.45 and 2.46 Å. S3 has 1 P at 2.05 Å and 2 Fe at 2.47 and 2.81 Å.", "The strongest bonds, judged by their lengths, form layers, and the shortest contact between those is S–S at 5.87 Å.", "DFT ends in this structure both from the starting structure and from a learned potential's guess.", "Formation energy: −0.233 eV per atom, from ferromagnetic bcc Fe (space group Im-3m), black P (space group Cmce; measured enthalpies usually start from red P or else from white P, which lies higher) and orthorhombic S₈ (space group Fddd).", "Magnetism: antiferromagnetic, with no net moment. Spins are parallel out to 3.86 Å, and opposed in all of the Fe–Fe pairs at 3.91 Å. The spins form (011) layers 1.3 to 3.6 Å apart, two up and two down. The moments within atomic spheres, whose radii are about 0.4 of each atom's shortest bond and so grow with it, are Fe ±3.31, S3 ±0.06, S2 ±0.08 μB.", "This is the lowest state found from 18 collinear starts. On the structure to which parallel spins first relaxed, rougher runs with fewer k-points give the states these energies in meV per Fe, by the share of Fe–Fe pairs that are opposed: none at 3.43 Å, all at 3.53 Å and none at 9.16 Å, −28; none at 3.43 Å, all at 3.53 Å and all at 9.16 Å, −28; this order (half at 3.43 Å, none at 3.53 Å and all at 9.16 Å), −17.4; half at 3.43 Å, none at 3.53 Å and none at 9.16 Å, −17.4; parallel, 0; all at 3.43 Å, none at 3.53 Å and none at 9.16 Å, +75. With each relaxed and with the full k-points, this state lies 44 meV per Fe below parallel spins. The order that is lowest in the list was relaxed too, and ended clearly higher. The list leaves out further states, from −0.1 up.", "This order ends lower than in the list, after a relaxation that strains the crystal by up to 2.5% and shifts atoms by up to 0.35 Å.", "Parallel spins gain 25 meV per Fe by a distortion that changes the crystal's symmetry, to which an opposed order led, and the comparison allows for that.", "Band gap (revPBE): 0.72 eV, direct. That is in the zone of the magnetic cell, which is twice as large as the crystal's primitive cell and folds its bands."], "on_the_method": {"caveats": ["Its layers, chains or molecules are all but unbound in this functional, so its volume probably depends on where the relaxation stopped."]}}, "run_times": {"this_calculation": ["revPBE single point, 11 runs (10 atoms): from 4 s (120 k-points, light settings) to 24 s (180 k-points, spin-polarised, light settings) on 4 vCPUs (AMD EPYC), summing to 2.2 min.", "revPBE single point, 16 runs (20 atoms, spin-polarised, light settings): from 5 s (60 k-points) to 43 s (64 k-points) on 16 vCPUs, summing to 5.6 min.", "revPBE relaxation, 13 runs: from 6 s (10 atoms, 75 k-points, spin-polarised, 2 steps) to 12 min (20 atoms, 45 k-points, spin-polarised, 24 steps) on 16 vCPUs (AMD EPYC), summing to 44 min.", "revPBE relaxation, unconverged (10 atoms, 160 k-points, 30 steps): 2.8 min on 16 vCPUs (Intel Xeon).", "revPBE single point with band energies, 2 runs (20 atoms, 80 k-points, spin-polarised): 31 s (bands at 44 k-points) and 68 s (bands at 152 k-points) on 16 vCPUs (AMD EPYC).", "Together these used 15 vCPU-hours."]}}